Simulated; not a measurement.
{"formula": "C19H12BrN3O2", "space_group": "P-1", "property": "orbital make-up of the electronic states", "method": {"name": "r²SCAN+rVV10, with Löwdin's projections of the states", "program": "our DFT code", "known_error": "In our tests on 61 crystals, our DFT code and VASP agreed within 0.05 eV on a centre and 1 point on a share nine times in ten, but another choice of orbitals often changes a share by 10 to 60% of itself, and typically moves a centre by 0.1 eV, or by 0.3 for an early metal's d and 0.7 for a metal's p."}, "notes": ["Our DFT code projects the states on free atoms' orbitals, made orthogonal by Löwdin's method, and our own script averages over energy, so counts and shares are approximate.", "A shell's centre is the mean energy of the middle 80% of its filled states, over all its element's atoms, and its marks are the means around their 10% and 90% points. Its count includes its share of the bonds, so a formally empty shell has one too.", "Energies are from the valence-band top, and states are counted down to −12 eV. A shell may have gaps between its marks, so its centre is a mean and needn't be a level. Weight in a distant band can pull a mark far out, and the centre too.", "The shares of the highest filled and the lowest empty state are means over any states that are degenerate with them. Those within 0.3 eV can differ, since a flatter band nearby can outweigh that state.", "The rest of the states lies in shells that aren't named, such as most elements' outer s, or in no orbital, as between the atoms.", "These states are calculated without spin–orbit coupling, which would split Br 4p."], "caution": "Some of these results are doubtful; see the notes after them.", "values": {"filled_shells": {"C 2p": {"electrons_per_atom": 2.8, "centre_eV": -5.25, "lower_mark_eV": -10.0, "upper_mark_eV": -1.4}, "H 1s": {"electrons_per_atom": 0.7, "centre_eV": -6.25, "lower_mark_eV": -10.4, "upper_mark_eV": -3.7}, "O 2p": {"electrons_per_atom": 4.4, "centre_eV": -4.33, "lower_mark_eV": -9.1, "upper_mark_eV": -2.1}, "N 2p": {"electrons_per_atom": 2.9, "centre_eV": -5.77, "lower_mark_eV": -10.0, "upper_mark_eV": -1.2}, "Br 4p": {"electrons_per_atom": 5.0, "centre_eV": -2.76, "lower_mark_eV": -5.9, "upper_mark_eV": -1.4}}, "shares_within_0.3_eV_of_the_valence_band_top_percent": {"C 2p": 87, "N 2p": 8, "Br 4p": 4, "the rest": 1}, "shares_within_0.3_eV_of_the_conduction_band_bottom_percent": {"O 2p": 40, "C 2p": 31, "N 2p": 26, "the rest": 3}, "shares_of_the_highest_filled_state_percent": {"C 2p": 89, "N 2p": 8, "Br 4p": 2, "the rest": 1}, "shares_of_the_lowest_empty_state_percent": {"O 2p": 42, "C 2p": 29, "N 2p": 25, "the rest": 3}}, "structure": {"cell": {"a": 7.445, "b": 9.906, "c": 11.883, "alpha": 70.08, "beta": 76.43, "gamma": 91.21}, "sites": [["C", "2i", 0.0729, 0.1364, 0.3269], ["C", "2i", 0.0845, 0.081, 0.2334], ["C", "2i", 0.1466, 0.5128, 0.138], ["C", "2i", 0.1561, 0.529, 0.2493], ["C", "2i", 0.1673, 0.6313, 0.0299], ["C", "2i", 0.1869, 0.6642, 0.2566], ["C", "2i", 0.1976, 0.0992, 0.4004], ["C", "2i", 0.1988, 0.7678, 0.0354], ["C", "2i", 0.2082, 0.7819, 0.1479], ["C", "2i", 0.2216, 0.9911, 0.2144], ["C", "2i", 0.2357, 0.2005, 0.811], ["C", "2i", 0.2398, -0.0033, 0.9968], ["C", "2i", 0.2698, 0.3449, 0.736], ["C", "2i", 0.274, 0.1519, 0.9275], ["C", "2i", 0.3333, 0.0091, 0.3828], ["C", "2i", 0.3456, 0.9551, 0.2887], ["C", "2i", 0.3411, 0.4425, 0.7791], ["C", "2i", 0.351, 0.2528, 0.9666], ["C", "2i", 0.3832, 0.3982, 0.893], ["H", "2i", 0.0139, 0.8955, 0.8235], ["H", "2i", 0.0331, 0.7951, 0.6551], ["H", "2i", 0.123, 0.4052, 0.1363], ["H", "2i", 0.1376, 0.4341, 0.3322], ["H", "2i", 0.1591, 0.6193, 0.9438], ["H", "2i", 0.1908, 0.6759, 0.3433], ["H", "2i", 0.1814, 0.1232, 0.7781], ["H", "2i", 0.2394, 0.3797, 0.6464], ["H", "2i", 0.3916, 0.2194, 0.0529], ["H", "2i", 0.4289, 0.9823, 0.4406], ["H", "2i", 0.4522, 0.8865, 0.2719], ["H", "2i", 0.4445, 0.4756, 0.9228], ["O", "2i", 0.0638, 0.2331, 0.5169], ["O", "2i", 0.2964, 0.1201, 0.5642], ["N", "2i", 0.1851, 0.1548, 0.5004], ["N", "2i", 0.2216, 0.9016, 0.944], ["N", "2i", 0.2323, 0.9301, 0.1219], ["Br", "2i", 0.3866, 0.6415, 0.678]], "relaxed_in": "r²SCAN+rVV10", "starting_structure": "a measured one from the Crystallography Open Database"}, "ground_state": {"method": "r²SCAN+rVV10", "program": "our DFT code", "energy_above_hull_meV_per_atom": 343, "magnetic_order": "none"}, "notes_on_the_results": {"notes": ["What a shell has below the lowest energy that is counted, as in the 2s bands of N, O and F, is left out, so its count can be short. That limit may run through a band here, so the marks and centres of C 2p, H 1s and N 2p may depend on it.", "The remaining notes are on the crystal's structure and ground state.", "Its volume ends 6% smaller than in the measured structure from which it began. The calculation leaves out thermal and zero-point expansion.", "In our tests on crystals of molecules, so narrow a gap in r²SCAN+rVV10 was typically 25 to 40% narrower than HSE06's, which may itself be too narrow."]}, "run_times": {"this_property": ["Our DFT code, r²SCAN+rVV10 single point with density of states (74 atoms, 36 k-points, 288-point k-mesh for the density of states): 3.7 min on 16 vCPUs (Intel Xeon)."]}}